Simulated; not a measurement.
{"formula": "GaRuO4", "space_group": "P2_1/c", "property": "orbital make-up of the electronic states", "method": {"name": "r²SCAN, with Löwdin's projections of the states", "program": "our DFT code", "known_error": "In our tests on 61 crystals, our DFT code and VASP agreed within 0.05 eV on a centre and 1 point on a share nine times in ten, but another choice of orbitals often changes a share by 10 to 60% of itself, and typically moves a centre by 0.1 eV, or by 0.3 for an early metal's d and 0.7 for a metal's p."}, "notes": ["Our DFT code projects the states on free atoms' orbitals, made orthogonal by Löwdin's method, and our own script averages over energy, so counts and shares are approximate.", "A shell's centre is the mean energy of the middle 80% of its filled states, over all its element's atoms, and its marks are the means around their 10% and 90% points. Its count includes its share of the bonds, so a formally empty shell has one too.", "What a shell has below the lowest energy that is counted, as in the 2s bands of N, O and F, is left out, so its count can be short.", "Energies are from the valence-band top, and states are counted down to −12 eV, or −17 for Ga 4s. A shell may have gaps between its marks, so its centre is a mean and needn't be a level. Weight in a distant band can pull a mark far out, and the centre too.", "The shares of the highest filled and the lowest empty state are means over any states that are degenerate with them. Those within 0.3 eV can differ, since a flatter band nearby can outweigh that state.", "The rest of the states lies in shells that aren't named, such as most elements' outer s, or in no orbital, as between the atoms. Most metals' empty p shells aren't projected on, so their neighbours' counts and shares take in part of that weight.", "The remaining notes are on the crystal's structure and ground state.", "r²SCAN can choose the wrong magnetic order, or give one to a crystal that really has none."], "caution": "The crystal's structure or ground state is in some doubt; see the notes after the results.", "values": {"filled_shells": {"Ga 4s": {"electrons_per_atom": 0.5, "centre_eV": -6.45, "lower_mark_eV": -8.1, "upper_mark_eV": -2.9}, "Ga 4p": {"electrons_per_atom": 0.7, "centre_eV": -4.61, "lower_mark_eV": -7.0, "upper_mark_eV": -2.0}, "Ru 4d": {"electrons_per_atom": 5.5, "centre_eV": -4.27, "lower_mark_eV": -7.2, "upper_mark_eV": -0.7}, "O 2p": {"electrons_per_atom": 4.8, "centre_eV": -3.45, "lower_mark_eV": -6.7, "upper_mark_eV": -1.0}}, "shares_within_0.3_eV_of_the_valence_band_top_percent": {"O 2p": 64, "Ru 4d": 34, "the rest": 2}, "shares_within_0.3_eV_of_the_conduction_band_bottom_percent": {"Ru 4d": 71, "O 2p": 22, "Ga 4s": 4, "Ga 4p": 2, "the rest": 2}, "shares_of_the_highest_filled_state_percent": {"O 2p": 67, "Ru 4d": 31, "Ga 4p": 1, "the rest": 2}, "shares_of_the_lowest_empty_state_percent": {"Ru 4d": 75, "O 2p": 16, "Ga 4s": 6, "Ga 4p": 1, "the rest": 2}}, "structure": {"cell": {"a": 5.458, "b": 4.538, "c": 5.451, "beta": 113.33}, "sites": [["Ga", "2a", 0, 0, 0], ["Ru", "2d", 0.5, 0, 0.5], ["O", "4e", 0.1586, 0.193, 0.3537], ["O", "4e", 0.3502, 0.7015, 0.6594]], "relaxed_in": "r²SCAN", "starting_structure": "a calculated one from the Alexandria database"}, "ground_state": {"method": "r²SCAN", "program": "our DFT code", "energy_above_hull_meV_per_atom": 5, "magnetic_order": "antiferromagnetic"}, "notes_on_the_results": {"notes": ["The remaining notes are on the crystal's structure and ground state.", "Without a U, the gap in r²SCAN of a compound with moments on an open d shell can be several times too narrow.", "The ground state leaves out spin–orbit coupling, which is strong on Ru, and can change or remove the moments, and with them the order and any gap."]}, "run_times": {"this_property": ["Our DFT code, r²SCAN single point with density of states (24 atoms, 126 k-points, 720-point k-mesh for the density of states, spin-polarised): 74 s on 16 vCPUs (AMD EPYC)."]}}